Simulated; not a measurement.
{"formula": "NaLiTl2Cl8", "space_group": "I-4", "property": "orbital make-up of the electronic states", "method": {"name": "r²SCAN+rVV10, with Löwdin's projections of the states", "program": "our DFT code", "known_error": "In our tests on 61 crystals, our DFT code and VASP agreed within 0.05 eV on a centre and 1 point on a share nine times in ten, but another choice of orbitals often changes a share by 10 to 60% of itself, and typically moves a centre by 0.1 eV, or by 0.3 for an early metal's d and 0.7 for a metal's p."}, "notes": ["Our DFT code projects the states on free atoms' orbitals, made orthogonal by Löwdin's method, and our own script averages over energy, so counts and shares are approximate.", "A shell's centre is the mean energy of the middle 80% of its filled states, over all its element's atoms, and its marks are the means around their 10% and 90% points. Its count includes its share of the bonds, so a formally empty shell has one too.", "Energies are from the valence-band top, and states are counted down to −17 eV. A shell may have gaps between its marks, so its centre is a mean and needn't be a level. Weight in a distant band can pull a mark far out, and the centre too.", "The shares of the highest filled and the lowest empty state are means over any states that are degenerate with them. Those within 0.3 eV can differ, since a flatter band nearby can outweigh that state.", "The rest of the states lies in shells that aren't named, such as most elements' outer s, or in no orbital, as between the atoms. Most metals' empty p shells aren't projected on, so their neighbours' counts and shares take in part of that weight.", "These states are calculated without spin–orbit coupling, which would split Tl 6p.", "The remaining notes are on the crystal's structure and ground state.", "The gap of a halide in r²SCAN+rVV10 is typically 25 to 35% too narrow, by our tests."], "caution": "The crystal's structure or ground state is in some doubt; see the notes after the results.", "values": {"filled_shells": {"Tl 6s": {"electrons_per_atom": 1.0, "centre_eV": -5.71, "lower_mark_eV": -13.0, "upper_mark_eV": -4.5}, "Tl 6p": {"electrons_per_atom": 1.3, "centre_eV": null, "lower_mark_eV": null, "upper_mark_eV": -1.5}, "Cl 3p": {"electrons_per_atom": 5.5, "centre_eV": -1.18, "lower_mark_eV": -3.1, "upper_mark_eV": -0.2}}, "shares_within_0.3_eV_of_the_valence_band_top_percent": {"Cl 3p": 98, "the rest": 1}, "shares_within_0.3_eV_of_the_conduction_band_bottom_percent": {"Cl 3p": 43, "Tl 6s": 41, "the rest": 16}, "shares_of_the_highest_filled_state_percent": {"Cl 3p": 99, "the rest": 1}, "shares_of_the_lowest_empty_state_percent": {"Tl 6s": 40, "Cl 3p": 39, "the rest": 20}}, "structure": {"cell": {"a": 6.368, "c": 14.884}, "sites": [["Na", "2a", 0, 0, 0], ["Li", "2c", 0, 0.5, 0.25], ["Tl", "2b", 0, 0, 0.5], ["Tl", "2d", 0, 0.5, 0.75], ["Cl", "8g", 0.2115, 0.2542, 0.4152], ["Cl", "8g", 0.2125, 0.7738, 0.8269]], "relaxed_in": "r²SCAN+rVV10", "starting_structure": "a calculated one from the Alexandria database"}, "ground_state": {"method": "r²SCAN+rVV10", "program": "our DFT code", "energy_above_hull_meV_per_atom": 37, "magnetic_order": "none"}, "notes_on_the_results": {"notes": ["Part of Tl 6p lies far down, among the s bands, which pull its lower mark down to −13.9 eV, and can pull its centre too, which comes out at −6.12 eV, so neither is given as a value.", "The remaining notes are on the crystal's structure and ground state.", "The crystal's relaxation moved far from the starting structure.", "The crystal's strongest bonds, judged by their lengths, formed layers before its relaxation, and now form a three-dimensional network."]}, "run_times": {"this_property": ["Our DFT code, r²SCAN+rVV10 single point with density of states (12 atoms, 5×5×5 k-mesh, 10×10×10 k-mesh for the density of states): 50 s on 16 vCPUs (Intel Xeon)."]}}